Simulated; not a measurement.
{"stack_from_the_bottom_up": "Mo(110) | about 7.5 Si atoms per nm² | Mo(110)", "subject": "The electrical resistance and the adhesion of a join that holds foreign atoms, such as an etch, a precursor or the air leaves, as at the floor of a via in a chip's wiring.", "series": ["Conductors on both sides of about 7.5 Si atoms per nm² (what changes is the conductor)", "Si between two crystals of Mo(110) (what changes is its amount)", "About 7.5 foreign atoms per nm² between two crystals of Mo(110) (what changes is their element)"], "method": {"structure": "Plane-wave PAW r²SCAN in our DFT code, at 0 K, with a smooth cutoff centred on 450 eV and no spin–orbit coupling. The slab has 88 atoms and 56 Å², with vacuum beyond it and a dipole correction. Its crystals share one plane lattice, at which each bulk was relaxed along the normal. Each lead's outer planes keep that bulk's spacing, and the upper ones move as one block. The rest was relaxed with 14 k-points in the plane and 0.2 eV of Gaussian smearing, without spin.", "search": "The learned potentials PET-MAD-XS and PET-MAD proposed forms, in 3,060 relaxations and short anneals. Those varied each crystal's translation and twin, the foreign atoms' places, and the number of each lead's atoms at its face (by whole formula units), which come from or go to its bulk. The first, independent searches ended 0.06, 0.08, 0.12 and 0.16 J/m² over PET-MAD's lowest, and others went on from their forms, so a lower one may well exist. r²SCAN relaxed 5 forms, and the lowest that kept both leads' crystals whole is given. The faces, their orientation and the repeat were chosen, and the foreign atoms were kept at the join and from forming a gas's molecules, so their loss wasn't tried.", "resistance": "Landauer transmission at zero bias between two semi-infinite perfect crystals, from plane-wave PAW DFT in our DFT code, in r²SCAN, PBEsol and LAK (the meta-GGA of Lebeda, Aschebrock and Kümmel), all on one structure. The junction's potential comes from a slab of 168 atoms, with about 15 Å or more of each crystal, k-points that span 38 Å or more, a Gaussian smearing of 0.1 eV and no search for lower electronic states. Each crystal's potential comes from a bulk run of its own. The plane waves fade out smoothly around 450 eV in r²SCAN, 300 eV in PBEsol and 570 eV in LAK. The conductance per area, G, is averaged over the electrons' energies at 300 K, with the atoms at rest, and is summed over 100 inequivalent k-points in r²SCAN, on a fixed mesh of 14×14. With G₁ and G₂ the perfect crystals' ballistic conductances, the specific resistance is 1/G − (1/G₁ + 1/G₂)/2, a formula that takes the arriving electrons' directions to be randomised. 1 fΩ m² is 10⁻¹⁵ Ω m².", "adhesion": "The work of separation is the least that was found for a cut at the join, with the foreign atoms free to take any place on either face, so a fast crack may need more. The leads' atoms only relax after each such move, though that can rebuild a face. None comes from or goes to the bulk on parting, so the faces keep any vacancies of the join. The potentials relaxed 1,227 partings, and r²SCAN their best 6. Those came from two independent searches, whose works differed by 0.15 J/m² (3.3%). They tried other places for the foreign atoms only in cuts that ran among them or within about a plane of the nearest, though then from any depth, and only relaxed the other cuts. Each half keeps the stack's plane lattice, and was shaken and relaxed by r²SCAN, with no other search for reconstructions. The energies are single points with 32 k-points and 0.15 eV of smearing, extrapolated to none, each with a search for lower electronic states, which tries other magnetic orders in r²SCAN only. PBEsol and RPBE use r²SCAN's structures, scaled evenly to their own mean volume of the two leads."}, "checks_and_errors": {"resistance": "This method missed its lab check. On sharp joins of 27 pairs of elemental metals, the main method differed from the resistances measured in cold, mostly sputtered multilayers by a factor of 1.8 on average, with 16 too high, and several off by over threefold. A magnet counted by a quarter of the sum of its two spins' resistances. Without the 4 pairs that mix most in those samples the mean factor was 1.6. Where two pairs' measurements differ by over 75%, it ordered them rightly 83% of the time. Through a layer of h-BN it was many orders of magnitude under the one measurement, whose transferred sheet may not have been in clean contact. We found no usable measurement for a conducting liner, a residue or a compound's join. As a second code, SIESTA with TBtrans repeated 88 of our smaller junctions in PBEsol, on the same structures and by the same formula. Of those, 53 had a liner or residue, and 81 were drawn at random. It gave no result on 2 more. It hadn't finished 2 more. Our DFT code's whole resistance differed from SIESTA's by a median 1.9%, and by at most 17%.", "adhesion": "Works of adhesion missed our lab check, on 12 similar pairs, nearly all with Cu. Clean cells at 0 K differed from the measurements, most of which were made hot, by 99% of their size on average (10 too high).", "our_tests_of_these_stacks": "In 12 stacks, longer leads with refined k-points moved the resistance by under 4%, but by 9% through graphene. In eight, denser k-points moved the work by under 1%. The structure is far less sure. Nearly tied forms have differed twofold in resistance. In ten such joins a repeat of 1.6 to 2 times the area, with nearly the same amount, changed the resistance by a median 11% and by up to 33%. It changed the work by a median 11% and by up to 43%, except that the weakest join's doubled. Those changes include any misses of the searches. In 12 drawn at random, a search of twice the effort from another seed ended over 0.01 J/m² lower twice and higher twice, by up to 0.09 J/m² (about 4% of a typical work). ", "limits": "A join with foreign atoms is in the lowest form that was found with the conductors' faces free to rearrange, and not as a process would leave it. Leads of one conductor are aligned or twinned, so their clean join has no ordinary grain boundary and little or no resistance, whereas two conductors' has its own. The repeat is too small for wide islands. Semilocal functionals can make an oxide or a halide conduct too well."}, "layers_in_r²SCAN": {"lower Mo": {"crystal": "bcc", "surface_cells": 8, "principal_strains_in_the_plane_percent": [0.0, 0.0], "strain_along_the_normal_percent": 0.0}, "Si": {"atoms": {"Si": 4}, "atoms_per_nm2": 7.1, "range_of_their_heights_A": 4.41}, "upper Mo": {"crystal": "bcc", "surface_cells": 8, "principal_strains_in_the_plane_percent": [0.0, 0.0], "strain_along_the_normal_percent": 0.0, "least_angle_between_its_closest_rows_and_those_of_the_crystal_below_deg": 0}, "the_conductor's_atoms_at_the_join_beyond_two_perfect_faces": 4}, "resistance": {"by_method": {"r²SCAN": {"specific_resistance_fOhm_m2": 1.2, "conductance_per_fOhm_m2": 0.4853, "perfect_crystal's_ballistic_conductance_per_fOhm_m2": 1.16, "percent_of_channels_reflected": 58.1, "change_in_the_resistance_on_every_other_k_point_percent": 0.1}, "PBEsol": {"specific_resistance_fOhm_m2": 1.12, "conductance_per_fOhm_m2": 0.5108, "perfect_crystal's_ballistic_conductance_per_fOhm_m2": 1.19, "percent_of_channels_reflected": 57.2, "change_in_the_resistance_on_every_other_k_point_percent": 0.8}, "LAK": {"specific_resistance_fOhm_m2": 1.3, "conductance_per_fOhm_m2": 0.4563, "perfect_crystal's_ballistic_conductance_per_fOhm_m2": 1.12, "percent_of_channels_reflected": 59.1, "change_in_the_resistance_on_every_other_k_point_percent": -0.8}}, "range_across_methods_as_percent_of_their_mean": 14.6, "what_it_adds_to_a_via_of_10_by_10_nm_in_r²SCAN_ohm": 12.0}, "adhesion": {"the weakest cut": {"work_of_separation_J_m2": {"r²SCAN": 4.74, "PBEsol": 5.05, "RPBE": 4.09}, "Si_atoms_on_each_half": {"lower": 3, "upper": 1}, "outer_layers_of_each_relaxed_half_ending_at_its_face": {"lower": "8 Mo / 5 Mo + 3 Si", "upper": "8 Mo / 7 Mo + 1 Si"}, "work_functions_of_the_parted_faces_in_r²SCAN_eV": {"lower half": 4.31, "upper half": 4.51}}}, "with_copper_for_comparison": {"Cu(111) | about 7.5 Si atoms per nm² | Cu(111)": {"specific_resistance_fOhm_m2": {"r²SCAN": 0.29, "PBEsol": 0.276, "LAK": 0.309}, "work_of_separation_J_m2": {"r²SCAN": 2.47, "PBEsol": 2.7, "RPBE": 1.8}, "notes": ["On parting, 8 Cu of the leads moved by over 1 Å (up to 1.5), and the work includes whatever that rebuilding gains."]}}, "bonds_and_charges_in_r²SCAN": {"Si": {"its_atoms": {"Si": {"atoms": 4, "mean_bader_charge_e": -0.53}}, "their_neighbours": {"Si-Si": {"shortest_A": 3.28}, "Si-Mo": {"shortest_A": 2.64, "within_3.07_A": {"for_each_atom": 10.8, "mean_A": 2.81}}}, "the_leads'_atoms_within_its_range_of_heights": {"Mo": {"atoms": 18, "mean_bader_charge_e": 0.08}}, "the_leads'_atoms_that_it_touches_beyond_that_range": {"Mo": {"atoms": 8, "mean_bader_charge_e": 0.04}}}, "the leads' deeper relaxed planes": {"lower Mo": {"Mo": {"atoms": 12, "mean_bader_charge_e": 0.02}}, "upper Mo": {"Mo": {"atoms": 14, "mean_bader_charge_e": 0.03}}}, "net_bader_charge_e_per_nm2": {"Si": -3.8}}, "notes": ["From the bottom up, the repeat's layers of atoms around the Si are 8 Mo / 7 Mo + 1 Si / 6 Mo + 2 Si / 7 Mo + 1 Si / 8 Mo, with 2.2, 2.2, 2.2 and 2.2 Å between their mean heights. The plane there that the fewest bonds between the leads' atoms cross has 65% as many as in the lower crystal, counting a bond as fading from 2.81 to 3.14 Å.", "On parting, 3 Mo of the leads moved by over 1 Å (up to 2.7), and the work includes whatever that rebuilding gains."], "structure": {"about": "The relaxed slab. Its first 16 atoms and its next 16 are perfect crystal, which the lower and the upper lead continue.", "cell_A": [[7.7178, 0.0, 0.0], [2.5726, 7.2764, 0.0], [0.0, 0.0, 36.0]], "atoms_A": [["Mo", 5.145, 3.638, 8.728], ["Mo", 5.145, 6.367, 8.728], ["Mo", 2.573, 1.819, 8.728], ["Mo", 2.573, 4.548, 8.728], ["Mo", 0.0, 0.0, 8.728], ["Mo", 7.718, 2.729, 8.728], ["Mo", 7.718, 5.457, 8.728], ["Mo", 5.145, 0.91, 8.728], ["Mo", 6.432, 4.548, 6.5], ["Mo", 3.859, 0.0, 6.5], ["Mo", 3.859, 2.729, 6.5], ["Mo", 3.859, 5.457, 6.5], ["Mo", 1.286, 0.91, 6.5], ["Mo", 1.286, 3.638, 6.5], ["Mo", 9.004, 6.367, 6.5], ["Mo", 6.432, 1.819, 6.5], ["Mo", 5.105, 6.419, 26.388], ["Mo", 5.105, 3.69, 26.388], ["Mo", 5.105, 0.961, 26.388], ["Mo", 7.678, 5.509, 26.388], ["Mo", 7.678, 2.78, 26.388], ["Mo", 7.678, 0.052, 26.388], ["Mo", 2.533, 4.6, 26.388], ["Mo", 2.533, 1.871, 26.388], ["Mo", 3.819, 0.052, 28.616], ["Mo", 6.392, 4.6, 28.616], ["Mo", 6.392, 1.871, 28.616], ["Mo", 8.964, 6.419, 28.616], ["Mo", 8.964, 3.69, 28.616], ["Mo", 1.247, 0.961, 28.616], ["Mo", 3.819, 5.509, 28.616], ["Mo", 3.819, 2.78, 28.616], ["Mo", 1.295, 0.941, 15.423], ["Mo", 1.307, 3.619, 15.42], ["Mo", 9.001, 6.36, 15.354], ["Mo", 6.42, 1.776, 15.406], ["Mo", 6.427, 4.545, 15.373], ["Mo", 3.86, 2.743, 15.37], ["Mo", 3.864, 5.525, 15.402], ["Mo", 2.579, 1.792, 13.213], ["Mo", 2.572, 4.551, 13.172], ["Mo", 0.007, 0.011, 13.173], ["Mo", 7.72, 2.734, 13.18], ["Mo", 7.712, 5.464, 13.21], ["Mo", 5.16, 0.925, 13.151], ["Mo", 5.141, 3.638, 13.203], ["Mo", 5.138, 6.357, 13.158], ["Mo", 3.856, 2.73, 10.948], ["Mo", 3.86, 5.453, 10.961], ["Mo", 1.286, 0.912, 10.958], ["Mo", 1.287, 3.637, 10.982], ["Mo", 9.006, 6.367, 10.945], ["Mo", 6.435, 1.825, 10.96], ["Mo", 6.431, 4.546, 10.943], ["Mo", 3.861, -0.001, 10.955], ["Mo", 8.98, 3.657, 19.706], ["Mo", 1.244, 0.956, 19.728], ["Mo", 8.925, 6.391, 19.755], ["Mo", 3.859, 2.807, 19.767], ["Mo", 5.096, 0.953, 17.548], ["Mo", 3.802, 5.545, 19.705], ["Mo", 6.417, 1.828, 19.713], ["Mo", 3.786, 0.092, 19.702], ["Mo", 2.535, 4.602, 21.946], ["Mo", 2.527, 1.868, 21.943], ["Mo", 5.123, 6.397, 21.911], ["Mo", 5.099, 3.681, 21.942], ["Mo", 5.107, 0.959, 21.945], ["Mo", 7.682, 5.518, 21.936], ["Mo", 7.662, 2.807, 21.913], ["Mo", 7.681, 0.054, 21.94], ["Mo", 3.816, 5.509, 24.157], ["Mo", 3.823, 2.783, 24.16], ["Mo", 3.815, 0.054, 24.16], ["Mo", 6.392, 4.6, 24.179], ["Mo", 6.394, 1.868, 24.159], ["Mo", 8.961, 6.417, 24.16], ["Mo", 8.964, 3.688, 24.155], ["Mo", 1.248, 0.961, 24.142], ["Si", 2.596, 1.958, 17.599], ["Si", 6.45, 7.257, 15.32], ["Si", 7.611, -0.001, 17.561], ["Mo", 7.673, 5.523, 17.531], ["Mo", 2.544, 4.6, 17.558], ["Mo", 5.104, 3.672, 17.56], ["Mo", 7.681, 2.772, 17.589], ["Si", 6.39, 4.597, 19.732], ["Mo", 5.134, 6.42, 17.572]]}, "run_times": ["r²SCAN relaxation of a bulk crystal, in our DFT code (1 atoms): 4 s on 8 vCPUs (AMD EPYC).", "r²SCAN relaxation of the bulk crystals on their common plane lattice, in our DFT code (1 atoms): 9 s on 16 vCPUs (AMD EPYC).", "search for the stack's forms with the learned potentials PET-MAD-XS and PET-MAD, 13 runs (80 to 88 atoms): 772 to 2,158 s each on 16 vCPUs (AMD EPYC).", "r²SCAN relaxation of the stack, in our DFT code, 5 runs (80 to 89 atoms): 18 to 24 s each on one H200.", "r²SCAN single point of a strained bulk crystal, in our DFT code (1 atoms): 15 s on 16 vCPUs (AMD EPYC).", "r²SCAN single point, in our DFT code, 3 runs (40 to 88 atoms): 24 to 38 s each on one H200.", "search for the weakest cut with the learned potentials PET-MAD-XS and PET-MAD, 2 runs (88 atoms): 168 to 238 s each on 16 vCPUs (Intel Xeon).", "r²SCAN relaxation of one of the parted halves, in our DFT code, 12 runs (40 to 48 atoms): 8 to 13 s each on one H200.", "PBEsol relaxation of a bulk crystal, in our DFT code (1 atoms): 6 s on 8 vCPUs (AMD EPYC).", "PBEsol single point, in our DFT code, 3 runs (40 to 88 atoms): 21 to 27 s each on one H200.", "RPBE relaxation of a bulk crystal, in our DFT code (1 atoms): 6 s on 8 vCPUs (AMD EPYC).", "RPBE single point, in our DFT code, 3 runs (40 to 88 atoms): 16 to 25 s each on one H200.", "r²SCAN transmission in our DFT code (168 atoms): 65 s on one H200.", "PBEsol transmission in our DFT code (168 atoms): 77 s on one H200.", "LAK transmission in our DFT code (168 atoms): 80 s on one H200."]}